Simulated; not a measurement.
{"formula": "K3UTe4", "space_group": "P2/c", "property": "altermagnetism and spin splitting", "method": {"name": "r²SCAN+rVV10", "program": "dft", "known_error": "Its classing of a given order agreed with a second analysis for all 137 antiferromagnets in our tests, so it is as sure as the calculated order and structure."}, "notes": ["The values leave out spin–orbit coupling.", "The remaining notes are on the crystal's structure and ground state.", "A partly filled 5f shell has several states in r²SCAN, and a calculation can end in one that is up to 0.1 eV per atom above the lowest, with another gap and another ranking of the magnetic orders.", "The moments on uranium are the spins alone, without the orbital moment, which opposes the spin and is usually as large or larger. The real moments on uranium, and their order, may be quite different, or they may vanish.", "With moments on an open 5f shell, the gap in r²SCAN+rVV10 was typically one to two thirds of HSE06's in our tests, both without spin–orbit coupling, which may narrow them.", "r²SCAN+rVV10 can choose the wrong magnetic order, or give one to a crystal that really has none."], "structure": {"cell": {"a": 8.537, "b": 9.658, "c": 7.936, "beta": 109.75}, "sites": [["K", "2e", 0, 0.1099, 0.25], ["K", "2e", 0, 0.6171, 0.25], ["K", "2f", 0.5, 0.8851, 0.25], ["U", "2f", 0.5, 0.3752, 0.25], ["Te", "4g", 0.2731, 0.1642, 0.033], ["Te", "4g", 0.2985, 0.3958, 0.5002]], "relaxed_in": "r²SCAN+rVV10", "starting_structure": "a calculated one from the Alexandria database"}, "values": {"is_altermagnet": false, "largest_spin_moment_within_a_sphere_μB": 1.71}, "ground_state": {"method": "r²SCAN+rVV10", "program": "dft", "energy_above_hull_meV_per_atom": 28, "magnetic_order": "antiferromagnetic"}, "notes_on_the_results": {"notes": ["In the calculated order, spins are opposed in all of the U–U pairs at 4.64 Å. The real crystal's pattern can be another.", "It isn't an altermagnet, since a translation takes one spin's atoms to the other's, which makes the two spins' bands the same at every k-point. None of the orders that were searched is one."]}}